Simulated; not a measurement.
{"formula": "C3H10NI", "space_group": "P2_1/m", "property": "effective masses", "method": {"name": "r²SCAN+rVV10 without spin–orbit coupling or phonons, as the bare bands' conductivity masses, averaged over each edge's carriers at 300 K", "program": "The DFT code and BoltzTraP2 26.3.1"}, "notes": ["A carrier's mass is the harmonic mean over directions.", "The distance to the next band is the least at one k-point, among the states within 0.1 eV of the edge.", "Spin–orbit coupling on its heavy atoms can change the masses markedly.", "The remaining notes are on the crystal's structure and ground state.", "In a crystal of molecules, the gap in r²SCAN+rVV10 was typically 35 to 45% narrower than by G₀W₀ in our tests.", "With spin–orbit coupling a gap in r²SCAN+rVV10 is usually too narrow, so it needn't be nearer the real one than the gap without."], "caution": "Some of these results are doubtful; see the notes after them.", "values": {"electron_mass_mₑ": 1.1, "electron_masses_by_direction_mₑ": {"along b": 0.69, "along [101]": 0.89, "at 14° from [10−1]": 4.8}, "electron_density_of_states_mass_mₑ": 1.8, "effective_density_of_conduction_states_at_300_K_per_cm3": 6.1e+19, "conduction_bottom_at": "Γ", "distance_to_the_next_conduction_band_eV": 0.25, "hole_mass_mₑ": 6.1, "hole_masses_by_direction_mₑ": {"along b": 2.6, "normal to the bc plane": 13, "along c": 36}, "hole_density_of_states_mass_mₑ": 9.0, "effective_density_of_valence_states_at_300_K_per_cm3": 6.8e+20, "valence_top_at": "Γ", "distance_to_the_next_valence_band_eV": 0.0}, "structure": {"cell": {"a": 5.461, "b": 8.118, "c": 6.973, "beta": 103.44}, "sites": [["C", "2e", 0.217, 0.25, 0.1285], ["C", "4f", 0.0967, 0.5988, 0.7387], ["H", "2e", 0.0921, 0.25, -0.0181], ["H", "2e", 0.1859, 0.25, 0.4149], ["H", "4f", 0.027, -0.0082, 0.2819], ["H", "4f", 0.205, 0.6035, 0.6259], ["H", "4f", 0.223, 0.5968, 0.8849], ["H", "4f", 0.3336, 0.1396, 0.1503], ["N", "2e", 0.0604, 0.25, 0.2767], ["I", "2e", 0.5389, 0.25, 0.7025]], "relaxed_in": "r²SCAN+rVV10", "starting_structure": "a measured one from the Crystallography Open Database"}, "ground_state": {"method": "r²SCAN+rVV10", "program": "dft", "energy_above_hull_meV_per_atom": 84, "magnetic_order": "none"}, "notes_on_the_results": {"on_the_method": {"known_error": "We have no test on crystals of molecules or on bands as narrow as its holes', whose masses depend strongly on the functional, and whose real carriers often hop as small polarons."}}, "run_times": {"this_property": ["r²SCAN+rVV10 single point with band energies, 5 runs (30 atoms, 36 k-points): from 7 s (bands at 62 k-points) to 13 s (bands at 320 k-points) on 16 vCPUs, summing to 53 s.", "r²SCAN+rVV10 single point with band energies (30 atoms, 36 k-points, bands at 1 k-point): 9 s on 4 vCPUs (Intel Xeon).", "BoltzTraP2, band interpolation and Boltzmann transport (30 atoms, 8 bands, 575 irreducible k-points): 5 s on 4 vCPUs (Intel Xeon).", "Together these used 15 vCPU-minutes."]}}